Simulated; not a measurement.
{"formula": "Ti4CrAl3", "space_group": "P4/mmm", "property": "magnetic moments under pressure", "method": {"name": "r²SCAN, from cells of slightly less and more volume with the shape and atoms relaxed, at 0 K", "program": "dft", "known_error": "In our tests of r²SCAN on three strongly magnetic metals, the net moment's fall with pressure was within 12% of the measured one in two of them, but three times too small in YFe₂, and in 29 crystals whose d ln m/d ln V was 1 or more, another meta-GGA found no magnetic order in half, and typically differed by a factor of two in the rest."}, "notes": ["The remaining notes are on the crystal's structure and ground state.", "r²SCAN puts the magnetic metals Cr, Fe and Co too low in energy beside many of their compounds, so one that has been made can seem unstable, most of all where that element is among its competing phases.", "r²SCAN can give a metal moments that are too large, or that the real one lacks, and can choose the wrong order."], "values": {"log_moment_slope_with_log_volume": 4.37, "hydrostatic_bulk_modulus_GPa": 122}, "structure": {"cell": {"a": 3.074, "c": 13.191}, "sites": [["Ti", "2g", 0, 0, 0.1047], ["Ti", "2g", 0, 0, 0.3677], ["Cr", "1c", 0.5, 0.5, 0], ["Al", "1d", 0.5, 0.5, 0.5], ["Al", "2h", 0.5, 0.5, 0.2359]], "relaxed_in": "r²SCAN", "starting_structure": "a calculated one from the Alexandria database"}, "ground_state": {"method": "r²SCAN", "program": "dft", "energy_above_hull_meV_per_atom": 71, "magnetic_order": "ferrimagnetic"}, "notes_on_the_results": {"notes": ["With 2% less and more volume (steps of 0.02 in ln V), and the shape and atoms relaxed, in the same magnetic order, the pressure changes by +2.55 and −2.33 GPa, which is a bulk modulus of 122 GPa. Each 1% of volume changes a by 0.22% and c by 0.56%.", "The integral of the spin density's size, which is 0.28 μB per atom, changes by −8.14% when squeezed and by +9.33% when stretched, so d ln m/d ln V is 4.37. The net moment changes by −0.045 and +0.058 μB per formula unit."]}, "run_times": {"this_property": ["r²SCAN relaxation in a fixed cell, 7 runs (8 atoms, 768 k-points, spin-polarised): from 7 s (1 step) to 15 s (3 steps) on 16 vCPUs (AMD EPYC), summing to 81 s."]}}